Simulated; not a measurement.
{"film": "amorphous In–Ga–Zn oxide (In:Ga:Zn = 2:2:1)", "defect": "one F in place of an O", "series": "F atoms in place of O in amorphous In–Ga–Zn oxide (In:Ga:Zn = 2:2:1), from site to site", "method": "Plane-wave PAW DFT in our DFT code, at the one k-point (¼, ¼, ¼) and at the film's own fixed lattice. r²SCAN found the structures, with the middle of a smooth cutoff at 330 eV in the searches and then at 540 eV. HSE06, DD-PBE0 and HISS are single points at those structures, at 510 eV. DD-PBE0 has 1/ε∞ = 0.278 of exact exchange, by the film's calculated ε∞, and HISS is a double range-separated hybrid. An even number of electrons was relaxed without spin, and then tested for a lower magnetic state in r²SCAN, but not in the hybrids. \"HSE06, relaxed\" is no single point, but has each structure converged again in HSE06. At each charge DFT relaxed starting structures about the site. Where a first round of those gave a form of the wanted sort, with an even number of electrons, a learned potential proposed more. The lowest form of that sort was taken, which needn't be the lowest in the cell. Where hops were searched, it then settled, step by step, into any lower minimum that it reaches with its charge kept, either over less than 0.2 eV or, if that minimum is no hop away, by a way no higher than its lowest hop. The film wasn't annealed about it. At +1 it's the ion F⁻ at the chosen O's site, or within 2.5 Å of it. At −1, r²SCAN searched for a form that traps two further electrons on metals, of which one lies within 4.2 Å of that site or of the ion. Where there is none, or the level (+1/−1) lies over the conduction edge, it's a shallow donor as far as this search shows, and any such trap is at most metastable. Its starts had the ion at or beside its site, so that form and level are for an ion that has had no time to diffuse away. Parting into a neutral vacancy and a distant ion is often lower, and is estimated apart, where both were calculated. That adds the vacancy's formation energy to that of the added ion that is its cell's lowest in r²SCAN, with no interaction or barrier. Charge 0 wasn't searched, since all three traps of one electron that we tested gave it to the band in a larger cell. A formation energy has the Fermi level at the same method's conduction edge, counts F from ½F₂ and O from ½O₂ at rest, and has Kumagai and Oba's correction for a charge's images. A level (q/q′) is the Fermi level at which those charges' lowest forms tie. Unless they say otherwise, levels are counted from the same method's conduction edge in the perfect cell, with its atoms at rest, so a positive one is in the band. The valence edge is that cell's highest filled level, and a level under it means that the holes would rather be in the band. Two charges' forms may lie at different places, and what is calculated from both then includes the energy of that move. The edges are from a 2×2×2 mesh through Γ. Electrons that spread over more than a quarter of the atoms are the band's, and give no value. Atoms' charges and spins, lengths and harmonic wavenumbers are r²SCAN's, the last with all but the defect's own atoms held. A free energy adds the ideal gases, those atoms' modes and an O₂'s spin states, less the chosen O's three modes for each O of the film that those atoms include or replace, and no other change in the film's vibrations or edges. To see whether the glass itself had relaxed, each of r²SCAN's forms was undone and relaxed, which can miss a gain. A form one hop away wasn't, and may include one. It's the end of a hop that was recorded, and others may end lower. In, Ga and Zn count as bonded to O, F or N within 2.65, 2.35 and 2.5 Å, and to Cl within 0.35 more. Two anions are bonded within 2.1 Å, or 2.3 with Cl. A metal's count of O leaves out an added O₂. Its bond to O is broken or made if it passes that length by 0.15 Å on both sides. Coordinates are in Å from the middle of the defect's anions, or from the O that has most of a lone hole, as are a form's distances to the chosen site and to other forms. The film's change leaves out any atom that is added or taken out, with its bonds.", "film's_making": "The film is modelled by 8 cubic, periodic and stoichiometric cells of 168 atoms, with no surface and no hydrogen of their own. A learned potential cooled each from a melt, at 10 K/ps from 1,900 to 700 K, at no pressure. r²SCAN relaxed the cells to zero pressure, though a cube keeps a shear stress of about 1 GPa, and aged them: it put a vacancy (neutral, and +2) or a proton at each O, or a hydride beside each metal atom, relaxed, undid that and relaxed again, and kept any form that was over 0.04 eV lower with no O–O or metal–metal bond. A wider search can still find lower ones. A sputtered or ALD film isn't made so, and its structure may differ.", "known_errors": "At 30 sites of ten such defects in three compositions, r²SCAN's search was repeated with up to twice the starts and other random shakes. Of their 55 forms, 51 kept their energy within 0.05 eV. The other four differed by 0.3 to 0.5 eV (20 to 35% of r²SCAN's mean gap), two each way, so a search can miss a lower form. The two that fell were among the five traps beside F or Cl, so the level (+1/−1) may well be too high, there by 0.15 eV. In cells four times as large, relaxed again in r²SCAN at the lower cutoff and with no new search, 55 formation energies moved by 0.13 eV, and 39 levels by 0.12 (root mean squares; both about 9% of that gap). Those of charged added O, of two holes and of two trapped electrons moved by up to 0.5. At the same structures, 16 r²SCAN levels differed in VASP by 0.04 eV, and 47 formation energies by 0.08 (root mean squares; 3 and 6% of that gap). From each method's conduction edge, 27 two-electron levels of added O, and of N, F or Cl in an O's place, lay on average 0.60 eV higher in r²SCAN than in the RPA with G₀W₀'s edge, and 0.42 higher in HSE06 (20 and 14% of G₀W₀'s gap). DD-PBE0's and HISS's differed from the RPA's by 2 and 4% of it (root mean squares).", "lab_check": "No energy or level of this defect in an amorphous film was compared with a measurement, so those and their trends with composition are unchecked. In crystals, the enthalpies of making ZnF₂ and GaF₃ from their metals' oxides and F₂, with O₂ given off, were compared with measured ones, at 298 K and with r²SCAN's harmonic modes. HSE06's were 2.5% off (0.05 eV for each F; a root mean square), within our bar of 0.2 eV, r²SCAN's and DD-PBE0's 3%, and HISS's 6%. In crystalline In₂O₃ and ZnO, r²SCAN's search found no form that traps further electrons. That agrees with measured films of In₂O₃ and (Mg,Zn)O, in which F is a shallow donor, though most of their F gives no carrier. HSE06's gap of amorphous InGaZnO₄ is 21% under measured ones, and DD-PBE0's and HISS's are 8 to 9% over.", "cell": {"atoms": "In28 Ga28 Zn14 O98", "side_Å": 12.98, "film's_density_g/cm³": 5.88}, "site": "cell 8, site 84 (In3Zn), an O that was chosen at random, apart from its cell's others", "that_O_in_the_perfect_film": {"its_metals_(and_how_many_O_each_has)": "In at 2.12 Å (5 O), Zn at 2.13 Å (5 O), In at 2.19 Å (6 O), In at 2.25 Å (5 O)", "Bader_charge_e": -1.28, "electron's_potential_energy_over_the_mean_at_O_eV": 0.66, "atoms_within_3.5_Å_of_it_xyz": "O 0.00 0.00 0.00; In -1.00 -0.97 -1.60; Zn 0.53 2.06 -0.07; In -0.81 0.27 2.01; In 1.22 -1.82 0.50; O -1.50 2.05 0.71; O 2.00 1.51 1.13; O 0.60 -1.29 2.41; O -0.36 -2.70 -0.64; O 2.35 -1.20 -1.09; O 0.29 0.09 -2.93; O -2.88 -0.25 -0.97; Ga 2.08 0.15 -2.31; Ga -2.80 1.51 -0.42; O -2.50 -1.05 2.01"}, "cell's_gap_eV": {"r²SCAN": 1.27, "HSE06": 2.41, "DD-PBE0": 3.39, "HISS": 3.33, "HSE06, relaxed": 2.46}, "calculated_static_permittivity_in_the_correction": 12.5, "charges": [{"charge": "+1", "starting_structures": "26", "it_is": "a fluoride ion", "its_anions": [{"atom": "F", "its_metals_(and_how_many_O_each_has)": "In at 2.19 Å (4 O), In at 2.30 Å (4 O), In at 2.32 Å (5 O)", "Bader_charge_e": -0.81}], "from_the_chosen_site_Å": 0.14, "film's_change": {"furthest_move": "Zn by 0.26 Å"}, "atoms_within_3.5_Å_xyz": "F 0.00 0.00 0.00; In -0.99 -0.98 -1.69; In 1.31 -1.81 0.54; In -0.78 0.42 2.14; Zn 0.69 2.42 -0.08; O -1.28 2.08 0.67; O -0.32 -2.57 -0.58; O 0.63 -1.15 2.37; O 2.31 -1.07 -1.06; O 1.97 1.60 1.13; O 0.25 0.23 -2.87; O -2.77 -0.14 -0.97; Ga 2.06 0.28 -2.29; Ga -2.66 1.63 -0.42; O -2.44 -0.90 2.01", "its_own_atoms'_wavenumbers_cm⁻¹": [366, 308, 212], "formation_energy_eV": {"r²SCAN": -1.7, "HSE06": -1.49, "DD-PBE0": -1.1, "HISS": -1.19, "HSE06, relaxed": -1.46}, "of_which_the_images'_correction_in_r²SCAN_eV": 0.12, "to_add_for_a_free_energy_eV": {"against": "1 bar of F₂ and 0.2 bar of O₂", "400 °C": -0.11}}, {"charge": "−1", "starting_structures": "58, of which 39 shared their charge with a band, or had no bond to hold it", "it_is": "a fluoride ion, with two electrons trapped near it", "its_anions": [{"atom": "F", "its_metals_(and_how_many_O_each_has)": "In at 2.18 Å (4 O), In at 2.27 Å (5 O), In at 2.37 Å (4 O), Zn at 2.48 Å (5 O)", "Bader_charge_e": -0.81}], "trapped_electrons": {"of_the_highest_filled_level": "Ga with 3 O has 20% (and gains 0.61 e), In with 4 O has 17% (and gains 0.48 e)", "closest_of_those_metals": "Ga–In at 2.61 Å, against 3.28 in the perfect film"}, "from_the_chosen_site_Å": 0.16, "film's_change": {"furthest_move": "O by 1.77 Å", "move_over_0.5_Å": "5 O, 1 In and 1 Ga", "bonds_broken": "1 In–O and 1 Ga–O", "bonds_made": "1 Ga–O and 1 Zn–O"}, "atoms_within_3.5_Å_xyz": "F 0.00 0.00 0.00; In 1.05 -1.86 0.41; In -0.91 0.41 2.04; In -1.64 -0.79 -1.51; Zn 0.62 2.40 -0.20; O -1.26 2.12 0.56; O 0.49 -1.19 2.30; O -0.67 -2.49 -0.64; O 2.20 -1.11 -1.09; O 1.87 1.65 1.12; Ga 1.72 0.16 -2.34; O -0.04 0.10 -2.96; Ga -2.52 1.50 -0.65; O 2.07 1.88 -1.70; O -2.58 -0.91 1.91", "its_own_atoms'_wavenumbers_cm⁻¹": [392, 279, 231], "trapped_electrons'_Kohn–Sham_level_from_the_conduction_edge_eV": {"r²SCAN": -0.36, "HSE06": -1.0, "DD-PBE0": -1.88, "HISS": -1.58, "HSE06, relaxed": -1.07}, "formation_energy_eV": {"r²SCAN": 0.49, "HSE06": 0.4, "DD-PBE0": 0.02, "HISS": 0.29, "HSE06, relaxed": 0.38}, "of_which_the_images'_correction_in_r²SCAN_eV": 0.13, "to_add_for_a_free_energy_eV": {"against": "1 bar of F₂ and 0.2 bar of O₂"}}], "between_the_charges'_forms_in_r²SCAN_Å": {"+1 and −1": 0.2}, "levels_from_the_conduction_edge_eV": {"(+1/−1)": {"r²SCAN": 1.1, "HSE06": 0.94, "DD-PBE0": 0.56, "HISS": 0.74, "HSE06, relaxed": 0.92}}, "stablest_of_these_charges_at_the_conduction_edge,_before_any_hop": {"r²SCAN": "+1", "HSE06": "+1", "DD-PBE0": "+1", "HISS": "+1", "HSE06, relaxed": "+1"}, "those_methods_agree_on_it": true, "notes": ["At charge −1, in r²SCAN, the highest filled level lies within 0.55 eV of the conduction edge, so in a larger cell the band may take its electrons.", "At charge −1, the film doesn't go back once the defect is undone, but in r²SCAN stays 0.11 eV over where it began.", "In r²SCAN, HSE06, DD-PBE0, HISS and relaxed HSE06 it's a shallow donor here, unless the ion can leave its site behind, and this form at −1 is at most metastable."], "note_on_the_runs": "A run of rough relaxations has up to four, with the time of all and the steps of the longest.", "run_times": ["rough r²SCAN relaxations of a search, in our DFT code, 33 runs (168 atoms): 111 to 2,314 s each on 4 vCPUs (AMD EPYC, Intel Xeon).", "relaxations with a learned potential, and not DFT (168 atoms): 6 s on one shared H100.", "r²SCAN relaxation and single point, in our DFT code, 4 runs (168 atoms): 204 to 538 s each on 8 vCPUs (AMD EPYC, Intel Xeon).", "single points in HSE06, DD-PBE0, HISS, with the search for lower states, in our DFT code, 2 runs (168 atoms): 41 to 43 s each on one H100.", "HSE06 relaxation and single point, in our DFT code, 2 runs (168 atoms): 27 to 28 s each on one H100.", "r²SCAN force constants by finite differences, in our DFT code, 3 runs (168 atoms): 197 to 296 s each on 8 vCPUs (AMD EPYC).", "the molecule F₂ in each method, with its modes, in our DFT code (2 atoms): 147 s on 8 vCPUs (AMD EPYC).", "the molecule O₂ in each method, in our DFT code (2 atoms): 53 s on one H100.", "rough r²SCAN relaxations of a search, in our DFT code (168 atoms): 38 s on 8 vCPUs (AMD EPYC).", "single points in HSE06, DD-PBE0, HISS, with the search for lower states, in our DFT code (168 atoms): 41 s on one H200.", "HSE06 relaxation and single point, in our DFT code (168 atoms): 28 s on one H200.", "single points in r²SCAN, HSE06, DD-PBE0, HISS, with the search for lower states, in our DFT code (168 atoms): 121 s on one H200.", "single points in HSE06, with the search for lower states, in our DFT code (168 atoms): 41 s on one H200."]}